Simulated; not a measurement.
{"film": "amorphous InGaZnO₄", "defect": "an oxygen vacancy", "method": "Plane-wave PAW DFT in VASP 6.6.1, with the potentials In_d, Ga_d_GW, Zn, O and H, at 450 eV, in a periodic amorphous cell of about 72 metal atoms, made self-consistent at the one k-point (¼, ¼, ¼). Each run begins with a rough one in PBEsol, which in a charged cell gives a BRMIX warning, as it starts from neutral atoms. Every run is a single point at a structure that r²SCAN relaxed in our DFT code, in a cell that a learned potential had quenched. A defect's structure is a minimum from a search about one site. It needn't be the lowest there, nor its charge the stable one. The cell has one defect for about 100 O, and a uniform background cancels any charge. Its O are matched to the perfect film's by the least movement, which also names any vacant site, and a distance from the defect is from the nearest of that site and its H. r²SCAN and LAK are meta-GGAs, and HSE06 is a screened hybrid. A hyperfine coupling, as ESR or ENDOR sees it, is between the cell's one unpaired electron and a nucleus, with the atoms at rest, scalar relativity and no spin–orbit coupling. It has an isotropic (Fermi contact) part and a dipolar one, and its principal values include both. The core's polarisation is included for O, and left out for the metals. The nuclear g-factors are 5.586 for ¹H, −0.758 for ¹⁷O, 1.231 for ¹¹⁵In, 1.344 for ⁶⁹Ga and 0.350 for ⁶⁷Zn, from PySCF's table. An atom's spin is that within its own sphere, so the atoms' spins add up to less than one, and H's small sphere holds only about 37% of a neutral H atom's. The spread is the share of the atoms over which the spin lies, by the participation ratio of their spins' sizes. The pattern's standard deviation is that in field of all the ESR lines together, resolved splittings included, from the couplings of all the cell's In, Ga and H, taken as those isotopes, over all directions, at a g of 2 and in a much greater field. It isn't one line's width, and where one nucleus gives most of it, ESR may see separate lines. In, Ga and Zn count as bonded to O within 2.65, 2.35 and 2.5 Å, and to H within 2.45, 2.2 and 2.25, and H to O within 1.3.", "film's_making": "The film is modelled by 8 cubic, periodic and stoichiometric cells of 168 atoms, with no surface and no hydrogen of their own. A learned potential cooled each from a melt, at 10 K/ps from 1,900 to 700 K, at no pressure. r²SCAN relaxed the cells to zero pressure, though a cube keeps a shear stress of about 1 GPa, and aged them: it put a vacancy (neutral, and +2) or a proton at each O, or a hydride beside each metal atom, relaxed, undid that and relaxed again, and kept any form that was over 0.04 eV lower with no O–O or metal–metal bond. A wider search can still find lower ones. A sputtered or ALD film isn't made so, and its structure may differ.", "known_errors": "Such a form is almost never the stable one, and many sites have none. Of about 2,100, 99% lay over the mean of the two neighbouring charges in HSE06, and a neutral H atom by 1.7 to 3.2 eV. In eight small radicals in r²SCAN, each element's largest principal values were on average within 3% of those of PySCF with all electrons. In another, whose spin lies in a p orbital of O, r²SCAN's isotropic part there was 50% too large, and HSE06's 4%. At a Zn with spin in its d shell, the core's term that is left out can exceed the isotropic coupling. In six defects' cells in r²SCAN, four k-points moved the largest isotropic coupling by at most 3%, though in three the gap closed, so a larger cell, which wasn't tried, might not hold the electron so. LAK's and HSE06's values are at r²SCAN's structure, and would differ at their own. No second code has repeated a film.", "lab_check": "Against the largest principal values at ten nuclei, of interstitial Zn in ZnSe, H in CaF₂, muonium in MgO and the radicals ZnH, GaO and InO, HSE06's median miss was 5%, with eight within 30%, which passes our bars of 15% and three quarters. r²SCAN's was 5%, and LAK's 6%. But the only Ga and In among them, in GaO and InO, were 46 and 68% too small in HSE06, 30 and 44% in r²SCAN, and 10 and 12% in LAK. We found no measured coupling of a vacancy, or in a film.", "series": "Hyperfine couplings: oxygen vacancies in amorphous InGaZnO₄", "cell": {"name": "cell 7, site 145", "atoms_with_no_defect": "In24 Ga24 Zn24 O96", "side_Å": 12.85, "film's_density_g/cm³": 5.84}, "charge": "+1", "metals_about_the_vacant_site_in_the_perfect_film": "In2Ga2", "atoms_within_4_Å_of_the_defect_or_described_below,_by_their_numbers_in_this_cell,_xyz_in_Å": "the vacant site: 0.00 0.00 0.00; In 10: -0.20 -1.72 1.05; Ga 45: -0.37 -0.89 -1.81; Ga 35: 1.53 1.03 1.39; In 21: -2.63 0.28 0.06; O 113: -1.90 -0.63 1.78; O 102: -0.87 -2.44 -0.83; O 108: 0.00 0.73 -2.64; O 98: -0.05 1.89 2.00; O 86: 0.91 -0.47 2.60; O 138: 2.81 -0.16 0.46; O 156: 1.88 2.22 -0.12; Zn 58: 1.09 2.04 -1.82; O 153: -2.23 -0.38 -1.89; O 101: -2.10 2.30 -0.09; O 75: 1.29 -1.59 -2.43; Zn 67: 2.72 -1.53 -1.07; Zn 55: -0.79 0.60 3.31; O 145: 1.29 -2.97 1.71; Zn 52: -0.91 3.41 1.03; Ga 27: -1.94 -3.54 -1.91", "about_this_form": ["In r²SCAN this form's highest filled level lies over the conduction edge or within 0.6 eV of it, so in a larger cell the band may take its electrons.", "The perfect film here is a lower form of the cell, to which the search for this defect led."], "electrons": "one more than O²⁻, OH⁻, H⁻ and H₂ need", "spin's_spread": {"r²SCAN": 0.078, "LAK": 0.071, "HSE06": 0.064}, "atom_with_the_most_spin_in_its_sphere": {"r²SCAN": "In 10", "LAK": "In 10", "HSE06": "In 10"}, "nuclei,_which_are_any_H_and_the_atoms_with_the_most_spin_or_contact_density": [{"nucleus": "¹¹⁵In of atom 10", "neighbours": "O at 2.05, 2.12, 2.16, 2.29 and 2.44 Å; nearest metal Ga at 2.98 Å", "from_the_defect_Å": 2.03, "in_the_perfect_film": "O at 2.05, 2.12, 2.13, 2.16, 2.29 and 2.40 Å; nearest metal Ga at 3.00 Å", "moved_from_there_Å": 0.13, "spin_in_s,_p_and_d": {"r²SCAN": "0.059 0.041 0.011", "LAK": "0.060 0.047 0.009", "HSE06": "0.071 0.044 0.011"}, "isotropic_coupling_MHz": {"r²SCAN": 1834, "LAK": 1762, "HSE06": 1997}, "principal_values_MHz": {"r²SCAN": [1782, 1784, 1936], "LAK": [1703, 1706, 1877], "HSE06": [1939, 1941, 2110]}}, {"nucleus": "¹⁷O of atom 102", "neighbours_(and_how_many_O_each_metal_has)": "Ga at 1.88 Å (4 O), Ga at 1.90 Å (4 O), In at 2.12 Å (5 O)", "from_the_defect_Å": 2.72, "in_the_perfect_film": "Ga at 1.84 Å (4 O), Ga at 1.95 Å (5 O), In at 2.12 Å (6 O)", "moved_from_there_Å": 0.04, "spin_in_s,_p_and_d": {"r²SCAN": "0.014 0.065 0.000", "LAK": "0.014 0.068 0.000", "HSE06": "0.015 0.065 0.000"}, "isotropic_coupling_MHz": {"r²SCAN": -127, "LAK": -129, "HSE06": -136}, "principal_values_MHz": {"r²SCAN": [-114, -114, -153], "LAK": [-116, -116, -154], "HSE06": [-122, -123, -164]}}, {"nucleus": "⁶⁹Ga of atom 45", "neighbours": "O at 1.86, 1.90, 1.91 and 1.94 Å; nearest metal Zn at 2.94 Å", "from_the_defect_Å": 2.05, "in_the_perfect_film": "O at 1.89, 1.90, 1.92, 1.95 and 1.96 Å; nearest metal Zn at 2.97 Å", "moved_from_there_Å": 0.17, "spin_in_s,_p_and_d": {"r²SCAN": "0.015 0.023 0.015", "LAK": "0.013 0.023 0.015", "HSE06": "0.015 0.024 0.015"}, "isotropic_coupling_MHz": {"r²SCAN": 281, "LAK": 258, "HSE06": 280}, "principal_values_MHz": {"r²SCAN": [258, 261, 324], "LAK": [232, 234, 309], "HSE06": [256, 259, 324]}}, {"nucleus": "¹⁷O of atom 113", "neighbours_(and_how_many_O_each_metal_has)": "Ga at 1.91 Å (4 O), In at 2.08 Å (4 O), In at 2.16 Å (5 O), Zn at 2.25 Å (6 O)", "from_the_defect_Å": 2.68, "in_the_perfect_film": "Ga at 1.88 Å (4 O), In at 2.09 Å (5 O), In at 2.16 Å (6 O), Zn at 2.27 Å (6 O)", "moved_from_there_Å": 0.12, "spin_in_s,_p_and_d": {"r²SCAN": "0.007 0.036 0.000", "LAK": "0.006 0.038 0.000", "HSE06": "0.007 0.035 0.000"}, "isotropic_coupling_MHz": {"r²SCAN": -60.8, "LAK": -60.2, "HSE06": -65.0}, "principal_values_MHz": {"r²SCAN": [-53.2, -53.9, -75.4], "LAK": [-53.1, -53.3, -74.3], "HSE06": [-56.9, -57.7, -80.2]}}, {"nucleus": "⁶⁹Ga of atom 27", "neighbours": "O at 1.83, 1.85, 1.88 and 1.90 Å; nearest metal In at 3.02 Å", "from_the_defect_Å": 4.47, "in_the_perfect_film": "O at 1.84, 1.84, 1.86 and 1.92 Å; nearest metal In at 3.03 Å", "moved_from_there_Å": 0.08, "spin_in_s,_p_and_d": {"r²SCAN": "0.009 0.007 0.002", "LAK": "0.008 0.008 0.002", "HSE06": "0.008 0.008 0.002"}, "isotropic_coupling_MHz": {"r²SCAN": 167, "LAK": 156, "HSE06": 159}, "principal_values_MHz": {"r²SCAN": [161, 162, 179], "LAK": [150, 150, 169], "HSE06": [152, 152, 171]}}, {"nucleus": "¹¹⁵In of atom 21", "neighbours": "O at 1.98, 2.08, 2.10 and 2.10 Å; nearest metal Ga at 3.16 Å", "from_the_defect_Å": 2.65, "in_the_perfect_film": "O at 2.04, 2.08, 2.09, 2.11 and 2.46 Å; nearest metal Ga at 3.03 Å", "moved_from_there_Å": 0.24, "spin_in_s,_p_and_d": {"r²SCAN": "0.006 0.002 0.001", "LAK": "0.005 0.000 0.001", "HSE06": "0.007 0.002 0.001"}, "isotropic_coupling_MHz": {"r²SCAN": 195, "LAK": 143, "HSE06": 185}, "principal_values_MHz": {"r²SCAN": [190, 191, 204], "LAK": [137, 139, 152], "HSE06": [180, 181, 196]}}], "ESR_pattern's_standard_deviation_mT": {"whole": {"r²SCAN": 190.6, "LAK": 182.4, "HSE06": 206.8}, "without_the_nucleus_that_adds_most": {"r²SCAN": 29.5, "LAK": 22.8, "HSE06": 26.8}}, "run_times": ["r²SCAN single point with spin, and hyperfine couplings, in VASP (167 atoms): 2,349 s on 16 vCPUs (AMD EPYC).", "LAK single point with spin, and hyperfine couplings, in VASP (167 atoms): 2,874 s on 16 vCPUs (AMD EPYC).", "HSE06 single point with spin, and hyperfine couplings, in VASP (167 atoms): 3,915 s on 32 vCPUs (AMD EPYC)."]}